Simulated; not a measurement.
{"formula": "Tl2UBr6", "space_group": "P-1", "property": "Bader charges", "method": {"name": "r²SCAN+rVV10, with Bader's analysis of the density", "program": "our DFT code", "known_error": "In our tests on over 100 crystals, our DFT code's and VASP's mean charges of an element differed by 0.01 e in the median, and by about 0.3 e at most, in perchlorates, where our DFT code's match a calculation with all the electrons."}, "notes": ["A Bader charge is not an oxidation state: in a salt it's usually smaller, and in an alloy it also counts how the atoms share the space.", "Our own script averages the atoms' charges, and gives any maximum of the density on a bond between two like atoms of a non-metal or metalloid to those atoms.", "The values leave out spin–orbit coupling.", "The remaining notes are on the crystal's structure and ground state.", "A partly filled 5f shell has several states in r²SCAN, and a calculation can end in one that is up to 0.1 eV per atom above the lowest, with another gap and another ranking of the magnetic orders. An order of the 5f electrons can distort a crystal far more here than it really does: in our tests it strained a cubic one by 3.5%.", "The ground state's moments on uranium are the spins alone, without the orbital moments that spin–orbit coupling brings. The real moments on uranium, and their order, may be quite different, or they may vanish.", "r²SCAN puts the filled 5f levels of uranium too high and the empty ones too low, so the real gap may be much wider than r²SCAN's, as it was by 1.5 to 2 eV in our tests of three dioxides.", "r²SCAN+rVV10 can choose the wrong magnetic order, or give one to a crystal that really has none."], "caution": "The crystal's structure or ground state is in some doubt; see the notes after the results.", "values": {"mean_charges_e": {"Tl": 0.73, "U": 2.2, "Br": -0.61}, "mean_basin_volumes_Å3": {"Tl": 33.2, "U": 19.7, "Br": 36.7}}, "structure": {"cell": {"a": 7.465, "b": 7.496, "c": 7.499, "alpha": 117.74, "beta": 90.79, "gamma": 119.56}, "sites": [["Tl", "2i", 0.2561, 0.5007, 0.7236], ["U", "1a", 0, 0, 0], ["Br", "2i", 0.1927, 0.9922, 0.6859], ["Br", "2i", 0.281, 0.9411, 0.1715], ["Br", "2i", 0.2941, 0.5042, 0.2781]], "relaxed_in": "r²SCAN+rVV10", "starting_structure": "a calculated one, made by putting other elements into a structure from the Materials Project or the Crystallography Open Database and relaxing it with the learned potential PET-OMat"}, "ground_state": {"method": "r²SCAN+rVV10", "program": "our DFT code", "energy_above_hull_meV_per_atom": 7, "magnetic_order": "ferromagnetic", "kind_of_order_is_decided_in_this_method": false}, "notes_on_the_results": {"notes": ["The remaining notes are on the crystal's structure and ground state.", "The crystal's relaxation began in space group R-3 with 9 atoms in the primitive cell, and didn't keep that symmetry.", "The crystal lies 7 meV per atom above another structure of this formula, one from Alexandria in space group P2_1/c.", "The magnetic order is undecided, since the lowest states are too close to rank with confidence. The spins lie 7.5 Å or more apart and hardly couple, so they would be paramagnetic at all but the lowest temperatures.", "The gap depends on the order: in r²SCAN+rVV10 and on the same k-points, another state, with opposed spins and no net moment, has a gap that is 0.07 eV wider."]}, "run_times": {"this_property": ["Our DFT code, r²SCAN+rVV10 single point with Bader charges (18 atoms, 64 k-points, spin-polarised): 6.5 min on 16 vCPUs (Intel Xeon)."]}}